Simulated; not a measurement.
{"formula": "MgPtSi", "space_group": "Pnma", "property": "plasma frequency and Fermi velocity", "method": {"name": "r²SCAN", "program": "The DFT code and BoltzTraP2 26.3.1", "known_error": "In our tests on 28 metals, its plasma frequencies missed the measured ones by 13% in the median and were mostly too high, most of all in the magnets Fe and FeSn, at 1.7 and 2.6 times the measured."}, "notes": ["BoltzTraP2 interpolated the bands from 470 irreducible k-points. The sums over the Fermi surface are at 300 K, without spin–orbit coupling. The plasma frequency is Drude's, unscreened. All electrons are taken to have one mean free path λ, which isn't calculated. Correlations that make electrons heavier are left out."], "structure": {"cell": {"a": 6.537, "b": 4.076, "c": 7.207}, "sites": [["Mg", "4c", 0.0066, 0.25, 0.1819], ["Pt", "4c", 0.1755, 0.25, 0.5666], ["Si", "4c", 0.299, 0.25, 0.8815]], "relaxed_in": "r²SCAN", "starting_structure": "a calculated one from the Materials Cloud three-dimensional crystals database, as copied in the data set Massive Atomic Diversity"}, "values": {"plasma_frequency_eV": 4.77, "rms_fermi_velocity_1e5_m_per_s": 7.15, "resistivity_times_mean_free_path_1e-16_ohm_m2": 16.7, "lowest_plasma_frequency_eV": 3.03, "highest_plasma_frequency_eV": 5.87, "resistivity_times_mean_free_path_along_best_axis_1e-16_ohm_m2": 11.5, "resistivity_times_mean_free_path_along_worst_axis_1e-16_ohm_m2": 34.7}, "ground_state": {"method": "r²SCAN", "program": "dft", "energy_above_hull_meV_per_atom": 2, "magnetic_order": "none"}, "notes_on_the_results": {"notes": ["The plasma frequency is 5.87 eV along b, 4.97 along c and 3.03 along a, with a root mean square of 4.77.", "The resistivity times λ is 11.5 × 10⁻¹⁶ Ω m² along b, 15.7 along c and 34.7 along a, with a harmonic mean of 16.7."]}, "run_times": {"this_property": ["r²SCAN single point with band energies, 5 runs (12 atoms, 224 k-points): from 5 s (bands at 81 k-points) to 19 s (bands at 470 k-points) on 16 vCPUs (AMD EPYC), summing to 57 s.", "BoltzTraP2, band interpolation and Boltzmann transport, 3 runs (12 atoms, 7 bands): from 7 s (81 irreducible k-points) to 7 s (470 irreducible k-points) on 4 vCPUs (Intel Xeon), summing to 21 s.", "Together these used 17 vCPU-minutes."]}}